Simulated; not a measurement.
{"film": "amorphous Ga–Zn oxide (Ga:Zn = 1:2)", "defect": "one added H", "method": "Plane-wave PAW DFT in VASP 6.6.1, with the potentials In_d, Ga_d_GW, Zn, O and H, at 450 eV, in a periodic amorphous cell of about 72 metal atoms, made self-consistent at the one k-point (¼, ¼, ¼). Each run begins with a rough one in PBEsol, which in a charged cell gives a BRMIX warning, as it starts from neutral atoms. Every run is a single point at a structure that r²SCAN relaxed in our DFT code, in a cell that a learned potential had quenched. A defect's structure is a minimum from a search about one site. It needn't be the lowest there, nor its charge the stable one. The cell has one defect for about 100 O, and a uniform background cancels any charge. Its O are matched to the perfect film's by the least movement, which also names any vacant site, and a distance from the defect is from the nearest of that site and its H. r²SCAN and LAK are meta-GGAs, and HSE06 is a screened hybrid. A shift is a core electron's binding energy, as XPS sees it, less its element's mean in the perfect cell. An initial-state shift has no hole, and is that of the depth of r²SCAN's 1s level, for the metals too. A shift with the hole comes from the cost in total energy of taking an electron from one atom's O 1s, In 3d, Ga 2p or Zn 2p shell and out of the cell, while the valence electrons relax, without spin, and the atoms and the other core electrons are held. That cost less the 1s level's depth is set against its mean over eight O, or two atoms of that metal, drawn at random from the perfect cell, and the difference is added to the initial-state shift. A defect's cell is aligned with the perfect one on the levels of the half of the atoms that lie furthest from the defect. The atoms described are any hydroxyl's O, the nearest metal to any H on metal and, where electrons are trapped, the nearby metal or pair of metals whose spheres gain most s electrons in r²SCAN. Beside an H, those must also match the metals that hold the electrons in our DFT code. If that leaves no O or no metal, the most changed one is added, which is that within 4 Å whose 1s level the defect moves most, up or down. In, Ga and Zn count as bonded to O within 2.65, 2.35 and 2.5 Å, and to H within 2.45, 2.2 and 2.25, and H to O within 1.3.", "film's_making": "The film is modelled by 7 cubic, periodic and stoichiometric cells of 156 atoms, with no surface and no hydrogen of their own. A learned potential cooled each from a melt, at 30 K/ps from 1,900 to 700 K, at no pressure. Most compositions were cooled more slowly, but those like this one then tend to crystallise. 1 more of this film's cells was dropped for beginning to crystallise. r²SCAN relaxed the cells to zero pressure, though a cube keeps a shear stress of about 1 GPa, and aged them: it put a vacancy (neutral, and +2) or a proton at each O, or a hydride beside each metal atom, relaxed, undid that and relaxed again, and kept any form that was over 0.04 eV lower with no O–O or metal–metal bond. A wider search can still find lower ones. A sputtered or ALD film isn't made so, and its structure may differ.", "known_errors": "An initial-state shift can have the wrong sign beside a defect: in our first 450 or so defects, r²SCAN's hole added 0.4 to 1.0 eV at a hydroxyl, and took 0.3 to 1.0 eV from a metal with trapped electrons, 0.2 ± 0.1 from a hydride's metal and 0.1 ± 0.2 from an O beside a vacancy. Beside a charged defect that was alone, with no free carriers, the shifts would be roughly 0.2 eV higher for each positive charge and lower for each negative one, which can be 100% of them, and that isn't added. The few drawn atoms leave the zero of the shifts with a hole unsure by about 0.04 eV, or 8% of a shift of 0.5 eV. In five defects' cells, a cutoff of 600 eV or four k-points moved r²SCAN's shifts by at most 0.01 eV, or 2% of their mean size. Between gases, such shifts were within about 5% of those of PySCF with all electrons, though each metal had only two or three gases. No larger cell was tried, and no second code has repeated a film.", "lab_check": "Against hydroxyls' measured O 1s shifts in eight crystalline hydroxides and oxyhydroxides, r²SCAN's were 14% (0.16 eV) off on average, mostly too small, which passes our bar of 25%. LAK's and HSE06's were 12% off. In amorphous InGaZnO₄, ZnGa₂O₄ and ZnAl₂O₄, seven separations of O 1s from a metal's line, less the same in that metal's own oxide, were 92% (0.23 eV) off in r²SCAN, which misses that bar, though the sources themselves scatter by 0.1 to 0.3 eV. The shifts of metal–metal bonds in GaSe and InSe had the right sign and were 33% too small, but are too few for a test. No shift at a vacancy or a hydride was checked.", "series": "XPS shifts: added H atoms in amorphous Ga–Zn oxide (Ga:Zn = 1:2)", "cell": {"name": "cell 3, site 128", "atoms_with_no_defect": "Ga24 Zn48 O84", "side_Å": 12.61, "film's_density_g/cm³": 5.14}, "charge": "−1", "hydrogen_is": "a hydroxyl", "atoms_within_4_Å_of_the_defect_or_described_below,_by_their_numbers_in_this_cell,_xyz_in_Å": "H 156: 0.00 0.00 0.00; O 117: -0.72 0.63 -0.23; O 148: 1.93 -0.61 -0.08; Zn 67: -0.13 0.82 -2.25; Zn 51: -0.26 2.38 0.82; Ga 3: -2.52 0.23 0.38; O 80: -0.07 -1.10 -2.44; Zn 47: 2.19 0.42 1.57; O 87: 0.91 1.69 2.04; O 143: 1.64 1.52 -2.14; Ga 6: 2.78 0.22 -1.50; Zn 29: 1.97 -2.38 0.82; O 128: -3.04 -1.02 -0.86; Zn 53: -1.81 -1.81 -2.27; O 127: -0.26 3.47 -0.75; Ga 5: 1.40 -2.18 -2.52; O 91: 2.01 -1.27 2.75; O 130: -1.05 -1.64 3.08; O 104: -3.22 1.90 -0.22; Ga 10: -2.55 -0.47 2.76; O 106: 0.27 -3.63 1.21; O 86: -1.70 1.79 -3.04; O 81: 1.72 -3.36 -1.10; Zn 33: 1.56 3.33 -1.48", "about_this_form": ["This form is a minimum in r²SCAN, but not in HSE06. Relaxing it in HSE06 in our DFT code led to another structure, with a move of 0.7 Å. All values here, HSE06's included, are at r²SCAN's structure.", "Its H is bonded as at charge +1, and metals nearby trap the two further electrons. Except in Ga-rich films with no In, such forms nearly always lie over their site's form at +1 in HSE06, even with the Fermi level at the conduction edge.", "The film doesn't go back once this defect is undone, so its changes include a lasting rearrangement."], "atoms": [{"line": "O 1s of atom 117", "is": "a hydroxyl's O", "neighbours_(and_how_many_O_each_metal_has)": "Ga at 1.94 Å (3 O), Zn at 2.10 Å (4 O), Zn at 2.12 Å (4 O); H at 0.981 Å", "from_the_defect_Å": 0.98, "in_the_perfect_film": "Ga at 1.79 Å (4 O), Zn at 1.93 Å (4 O), Zn at 1.97 Å (4 O)", "moved_from_there_Å": 0.18, "initial-state_shift_in_r²SCAN_eV": 0.85, "of_which_the_change_from_the_perfect_film_eV": 1.78, "shift_with_the_hole_eV": {"r²SCAN": 1.36, "LAK": 1.46, "HSE06": 1.36}}, {"line": "Ga 2p of atom 10", "is": "a metal with a share of the trapped electrons", "neighbours": "O at 1.86, 1.89 and 1.94 Å; nearest metal Ga at 2.47 Å", "from_the_defect_Å": 3.79, "in_the_perfect_film": "O at 1.83, 1.85, 1.86 and 1.87 Å; nearest metal Zn at 2.84 Å", "moved_from_there_Å": 0.46, "s_electrons_gained_in_r²SCAN": 0.09, "initial-state_shift_in_r²SCAN_eV": 0.45, "of_which_the_change_from_the_perfect_film_eV": 0.09, "shift_with_the_hole_eV": {"r²SCAN": 0.09, "LAK": 0.09, "HSE06": 0.08}}, {"line": "Ga 2p of atom 3", "is": "a metal with a share of the trapped electrons", "neighbours": "O at 1.84, 1.91 and 1.94 Å; nearest metal Ga at 2.47 Å", "from_the_defect_Å": 2.56, "in_the_perfect_film": "O at 1.79, 1.82, 1.83 and 1.88 Å; nearest metal Zn at 3.01 Å", "moved_from_there_Å": 0.49, "s_electrons_gained_in_r²SCAN": 0.07, "initial-state_shift_in_r²SCAN_eV": 0.36, "of_which_the_change_from_the_perfect_film_eV": 1.03, "shift_with_the_hole_eV": {"r²SCAN": -0.01, "LAK": -0.01, "HSE06": -0.02}}], "other_atoms_within_4_Å": {"columns": "the atom (and its neighbours), its distance from the defect in Å, its initial-state shift in r²SCAN, and the change in that from the perfect film, in eV", "rows": ["O 148 (GaZn2) 2.02 -0.51 0.24", "Zn 67 (4 O) 2.40 0.02 0.67", "Zn 51 (4 O) 2.54 -0.10 0.73", "O 80 (GaZn2) 2.68 -0.42 0.35", "Zn 47 (4 O) 2.72 -0.80 -0.28", "O 87 (Zn3) 2.80 -0.91 0.04", "O 143 (GaZn2) 3.09 -0.43 0.20", "Ga 6 (4 O) 3.17 -0.54 0.23", "Zn 29 (5 O) 3.20 0.11 -0.08", "O 128 (GaZn3) 3.32 -0.12 0.40", "Zn 53 (4 O) 3.42 -0.01 0.42", "O 127 (Zn4) 3.56 -0.08 0.51", "Ga 5 (4 O) 3.62 -0.40 0.21", "O 91 (GaZn3) 3.64 0.14 -0.04", "O 130 (Ga3) 3.64 0.71 -0.20", "O 104 (Ga2Zn2) 3.75 0.43 0.31", "O 106 (GaZn3) 3.84 0.40 0.12", "O 86 (GaZn3) 3.91 0.80 0.58", "O 81 (GaZn3) 3.93 0.12 0.08", "Zn 33 (4 O) 3.97 -0.22 0.33"]}, "initial-state_shifts_in_r²SCAN_of_the_cell's_83_O_other_than_a_hydroxyl's": {"mean_change_from_the_perfect_film_of_the_12_within_4_Å_eV": 0.22, "greatest_eV": {"here": 0.94, "at_the_same_sites_in_the_perfect_film": 0.91}, "number_over_+0.8_eV": {"here": 1, "at_the_same_sites_in_the_perfect_film": 3}}, "rough_addition_to_the_shifts_beside_the_defect_if_it_were_alone,_with_no_background_or_free_carriers,_as_a_point_charge_in_the_film's_calculated_static_permittivity_eV": -0.26, "mean_seconds_for_one_hole_on_16_vCPUs,_with_the_last_two_starting_from_r²SCAN's_orbitals": {"the start in PBEsol": 186, "r²SCAN": 261, "LAK": 304, "HSE06": 1850}, "run_times": ["r²SCAN ground state, with core levels and field gradients, in VASP, 2 runs (156 to 157 atoms): 338 to 485 s each on 16 vCPUs (AMD EPYC, Intel Xeon).", "single points with a core hole in r²SCAN, then LAK, then HSE06, in VASP, 3 runs (157 atoms): 1,916 to 3,176 s each on 16 vCPUs (AMD EPYC, Intel Xeon).", "LAK ground state, with core levels and field gradients, in VASP (157 atoms): 509 s on 16 vCPUs (Intel Xeon).", "HSE06 ground state, with core levels and field gradients, in VASP (157 atoms): 6,151 s on 16 vCPUs (AMD EPYC)."]}